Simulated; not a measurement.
{"formula": "Na2Mn(SeO4)2·2H2O", "space_group": "P2_1/c", "property": "relaxed structure and formation energy", "method": {"name": "r²SCAN+U (U = 1.7 eV on Mn)", "program": "dft", "known_error": "On oxides and halides with a U in our tests, it missed measured formation enthalpies by 0.03 eV per atom and volumes by 1% on average. Its competing phases and elements may have used one too. Put on one zero, their energies agreed within 0.13 meV per atom in nine of ten, but about one magnetic run in fifty ended in another state."}, "notes": ["The hull is built from a list of measured and predicted phases of these elements, in the same method. Most of those were relaxed by a learned potential and then loosely by DFT, which in a few left the potential's cell as it was.", "The energies of the metals with a U, and of O₂, F₂ and Cl₂, each have a shift that is fitted to measured formation enthalpies.", "The formation energy leaves out zero-point energy, which matters with so much hydrogen.", "A label such as H1 counts that element's sites, in the structure's order.", "The formation energy is relative to bcc Na, Mn's fitted energy, H₂ molecules, trigonal Se and O₂'s fitted energy.", "Our list of phases has no other structure of this formula, so none was compared.", "Its gap is called direct or indirect in the zone of the magnetic cell, which is twice as large as the crystal's primitive cell and folds its bands.", "In our tests on oxides of divalent Mn or Ni, the gap in r²SCAN with a U was mostly too narrow, by up to 1.8 eV.", "r²SCAN+U can choose the wrong magnetic order, or give one to a crystal that really has none."], "values": {"formation_energy_eV_per_atom": -1.356, "energy_above_hull_meV_per_atom": 1, "band_gap_eV": 2.95, "gap_is_direct": false, "least_direct_gap_eV": 2.98, "density_g_per_cm3": 3.29, "volume_Å3_per_atom": 11.23, "magnetic_order": "antiferromagnetic", "kind_of_order_is_decided_in_this_method": true, "net_moment_μB_per_formula_unit": 0.0, "dimensions_of_bonding": 3, "is_polar": false, "nearest_neighbours_Å": {"H–O": 0.98, "Se–O": 1.63, "Mn–O": 2.15, "Na–O": 2.36}, "neighbours": {"Na": "8 O (7 at 2.36 to 2.66 and 1 at 3.18 Å) [1 more O at 3.52 Å]", "Mn": "6 O (2 at 2.15, 2 at 2.16 and 2 at 2.25 Å) [MnO₆ octahedron, angles 84 to 96°]", "H1": "1 O at 0.99 Å, facing 1 O at 1.66 Å (O–H···O 161°)", "H2": "1 O at 0.98 Å, facing 1 O at 1.76 Å (O–H···O 162°)", "Se": "4 O (1 at 1.63, 1 at 1.65 and 2 at 1.66 Å) [SeO₄ tetrahedron, angles 105 to 113°]", "O1": "1 Se at 1.63 Å and 1 Na at 2.49 Å", "O2": "2 H at 0.98 and 0.99 Å (104° apart), 1 Mn at 2.15 Å and 1 Na at 2.36 Å", "O3": "1 Se at 1.66 Å, 1 Mn at 2.16 Å (Se–O–Mn 134°) and 2 Na at 2.48 and 3.18 Å", "O4": "1 Se at 1.66 Å, 1 Mn at 2.25 Å (Se–O–Mn 126°) and 2 Na at 2.56 and 2.66 Å", "O5": "1 Se at 1.65 Å and 2 Na at 2.54 Å"}, "shortest_distances_of_other_pairs_Å": {"Na–Se": 3.14, "Na–Mn": 3.54}, "lowest_mixture_of_other_formulas": [{"formula": "Na4(SeO4)2·3H2O", "space_group": "Fdd2", "share_of_atoms": 0.605, "formation_energy_eV_per_atom": -1.387, "structure_is_from": "the Materials Project"}, {"formula": "Mn(SeO3)2", "space_group": "P2_1/c", "share_of_atoms": 0.237, "formation_energy_eV_per_atom": -1.211, "structure_is_from": "the Materials Project"}, {"formula": "H2O", "space_group": "Cmc2_1", "share_of_atoms": 0.079, "formation_energy_eV_per_atom": -1.094, "structure_is_from": "the Materials Project"}, {"formula": "MnO2", "space_group": "P4_2/mnm", "share_of_atoms": 0.079, "formation_energy_eV_per_atom": -1.836, "structure_is_from": "the Materials Project"}], "energy_above_that_mixture_meV_per_atom": 1}, "measured": ["Measured at an unlisted temperature: a = 5.915 Å, b = 13.325 Å, c = 5.702 Å and β = 105.85° (Zeitschrift für Kristallographie 218, 201, 2003; COD 8103794). The relaxed volume is 1.3% smaller. In the measured cell, the relaxed fractional coordinates put every atom but H within 0.04 Å of its measured place, and every H within 0.19 Å. A measured place of H is often rough, above all where it was found with X-rays, which hardly see H and put it too near the atom that it is bonded to.", "Measured: density 3.25 g/cm³ (pycnometry).", "Measured: density 3.255 g/cm³ (X-ray density).", "Measured: volume 11.38 Å³/atom (diffraction)."], "structure": {"cell": {"a": 5.861, "b": 13.244, "c": 5.719, "beta": 106}, "sites": [["Na", "4e", 0.4267, 0.1234, 0.7658], ["Mn", "2a", 0, 0, 0], ["H", "4e", 0.0978, 0.2048, 0.0004], ["H", "4e", 0.3058, 0.154, 0.1915], ["Se", "4e", 0.2283, 0.6186, 0.067], ["O", "4e", 0.0316, 0.1729, 0.4969], ["O", "4e", 0.1883, 0.1411, 0.0346], ["O", "4e", 0.2413, 0.5392, 0.8462], ["O", "4e", 0.2773, 0.5539, 0.3248], ["O", "4e", 0.4458, 0.6995, 0.0855]], "relaxed_in": "r²SCAN+U (U = 1.7 eV on Mn)", "before_relaxation": {"source": "a measured one from the Crystallography Open Database", "space_group": "P2_1/c", "cell": {"a": 5.915, "b": 13.325, "c": 5.702, "beta": 105.85}, "sites": [["Na", "4e", 0.4268, 0.1237, 0.7659], ["Mn", "2a", 0, 0, 0], ["H", "4e", 0.106, 0.192, 0.014], ["H", "4e", 0.286, 0.15, 0.174], ["Se", "4e", 0.2264, 0.6187, 0.0677], ["O", "4e", 0.0289, 0.1735, 0.4949], ["O", "4e", 0.1874, 0.14, 0.0344], ["O", "4e", 0.2377, 0.5395, 0.849], ["O", "4e", 0.2745, 0.5552, 0.3253], ["O", "4e", 0.4425, 0.6976, 0.0852]]}}, "notes_on_the_results": {"notes": ["DFT reaches this structure both by itself and after a learned potential has taken the relaxation's first steps. No distortion of lower symmetry was looked for, except any that an order of spins or orbitals brings, so the crystal may be unstable against one.", "The relaxed crystal is itself among the listed phases, one from the Materials Project, and the Materials Project or the COD lists a sample in its space group.", "Occupations of the d shells' natural orbitals, out of 1 for each spin, with U = 1.7 eV on Mn: Mn, majority 1.00 × 3, 0.99, 0.98 and minority 0.09, 0.07, 0.02 × 2, 0.01."]}, "run_times": {"relaxation_and_ground_state": ["The learned potential PET-OMat, first guess at the structure, which DFT may not use (38 atoms): 15 s on 4 vCPUs (AMD EPYC).", "r²SCAN+U single point, 18 runs (spin-polarised): from 10 s (38 atoms, 20 k-points, light settings) to 1.7 min (76 atoms, 63 k-points) on 16 vCPUs (AMD EPYC), summing to 8.0 min.", "r²SCAN+U relaxation, 2 runs (38 atoms, spin-polarised): 35 s (20 k-points, 8 steps) and 39 s (16 k-points, 9 steps) on 16 vCPUs (AMD EPYC).", "r²SCAN+U single point with band energies, 2 runs (76 atoms, 63 k-points, spin-polarised): 2.2 min (bands at 16 k-points) and 4.1 min (bands at 50 k-points) on 16 vCPUs (AMD EPYC).", "Together these used 4.2 vCPU-hours."]}}